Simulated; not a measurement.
{"formula": "NdVO4", "space_group": "I4_1/amd", "property": "the electronic and static permittivities, Born charges and optical vibrations at Γ", "method": {"name": "the dielectric response, starting from the crystal as relaxed in PBE+U (U = 2.4 eV on V)", "program": "our DFT code", "run_in": "PBE+U", "as_run": ["Our DFT code calculated the response to a field and the vibrations at Γ by perturbation theory in PBE+U, for the relaxed crystal."], "by_quantity": ["birefringence: PBE+U, of the electrons alone, at long wavelengths; in size", "refractive index: PBE+U, of the electrons alone, at long wavelengths"], "in_general": "Perturbation theory gives the electronic permittivity and, except in most magnets, the Born charges. Where it can't take the ground state's functional, another stands in. Harmonic vibrations give the ions' part. Against measurements, r²SCAN's electronic permittivity was typically 5% off (HSE06's 2%), at worst 31% high or 66% low, and the top frequency 3%. Across 120 crystals, r²SCAN's static permittivity was typically 4% off below 20, and 21% above. Our DFT code gives the electrons' response and force constants. A repeat uses VASP. Our own scripts take slopes where runs give only forces or Berry phases, impose symmetry and sum rules, find the modes, and apply Gonze and Lee's formulas.", "caveats": ["Our PAW files hold the 4f electrons of Nd in the core, as those of a trivalent ion, so its 4f moments and levels are left out unless a method treats that shell by name."]}, "notes": ["Our DFT code calculated the response to a field and the vibrations at Γ by perturbation theory in PBE+U, for the relaxed crystal."], "structure": {"origin_choice": 2, "cell": {"a": 7.425, "c": 6.472}, "sites": [["Nd", "4a", 0, 0.75, 0.125], ["V", "4b", 0, 0.25, 0.375], ["O", "16h", 0, 0.0709, 0.2055]], "relaxed_in": "PBE+U (U = 2.4 eV on V)", "starting_structure": "a measured one from the Crystallography Open Database"}, "values": {"electronic_permittivity": 4.14, "static_permittivity": 11.8, "refractive_index": 2.034, "birefringence": 0.225, "lowest_optical_vibration_at_Γ_in_cm⁻¹": 93, "highest_vibration_at_Γ_without_the_longitudinal_shift_in_cm⁻¹": 861, "highest_vibration_at_Γ_with_the_longitudinal_shift_in_cm⁻¹": 916}, "notes_on_the_results": {"notes": ["Electronic permittivity ε∞, with the ions held: 3.83 in the plane of a and b and 4.76 along c, with a mean of 4.14. Well below the gap and above the vibrations, the mean gives a refractive index of 2.034, and the birefringence is 0.225, with the higher index for a field along c.", "Born charges in e, as means over directions: Nd +4.52 (principal values +4.21, +4.21 and +5.13), V +3.77 (principal values +3.26, +3.26 and +4.79), O −2.07 (principal values −3.93, −1.53 and −0.75).", "Static permittivity, with the ions free and the cell held: 10.2 in the plane of a and b and 15.0 along c, with a mean of 11.8. Of the 7.67 that the ions add to the mean, 2.89 comes from the vibration at 159 cm⁻¹ (kinetic energy 38% Nd, 35% O and 27% V), 2.82 from that at 212 cm⁻¹ (46% O, 42% Nd and 12% V) and 0.91 from that at 753 cm⁻¹ (66% O and 34% V). The polar vibrations' mean frequency, weighted by what each adds and taken over inverse squares, is 203 cm⁻¹.", "Optical vibrations at Γ, without the longitudinal shift, run from 93 to 861 cm⁻¹, and number 33. The lowest one's kinetic energy is 100% O, and the highest one's 100% O. With the field that a long polar wave brings, the highest frequency in any direction is 916 cm⁻¹, and that vibration's kinetic energy is 66% O and 34% V."]}, "run_times": {"this_calculation": ["Our DFT code, PBE+U DFPT Γ-point phonons, permittivity and Born charges with their ground state (12 atoms, 45 k-points, 144-point k-mesh for the field's response in a reduced basis): 2.8 min on 4 vCPUs (AMD EPYC)."]}}